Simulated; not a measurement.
{"fragment": "CH3NH", "formula": "CH4N", "face": "W(110)", "about": "Part of a network of reactions for the thermal atomic layer deposition of W on itself. The slab was cut from the crystal at rev-vdW-DF2's lattice (a = 3.172 Å), and is 6.7 Å thick, with its lowest 50% of atoms held. In rev-vdW-DF2's tests of this slab with Cl, CO and an adatom, a finer k-mesh than the energies' moved an energy of adsorption by up to 0.04 eV (2.1%), a wider cell (where the site was the same) by 0.010 eV (0.5%), and more held layers by 0.02 eV (0.8%), where the percentages are of those energies' mean size.", "method": "Plane-wave PAW DFT. rev-vdW-DF2 made the structures and vibrations, from starts that learned potentials proposed, and r²SCAN+rVV10, optB88-vdW and RPBE are single points on those structures. optB88-vdW is close kin to rev-vdW-DF2, so their agreement shows little, and RPBE has no dispersion, so it binds large fragments too weakly. A star marks what is adsorbed. Each fragment is alone in its cell on a clean face, where a film that grows is crowded and rough. Energies are electronic, with no zero-point energy unless they say so. The slab is W64, with its lowest 32 atoms held, in a cell of 1.14 nm² by 22.5 Å, with a dipole correction. Its k-mesh is 3×3 for structures and 3×3 for energies, which are extrapolated from a Gaussian smearing of 0.2 eV. Each energy had a search for lower electronic states. rev-vdW-DF2's also tested for a magnet, and the other methods have spin only where it found one. Free molecules and solids were relaxed in rev-vdW-DF2 too, in cells and meshes of their own, and each method has one cutoff for them and the slab. Atoms count as bonded within 1.22 times the sum of their covalent radii plus 0.1 Å, and hollows of different stacking aren't told apart. Wavenumbers are with the slab held still, so by the reduced mass the stretch of a bond to one of its atoms is too low, by up to about half where that atom is much the lighter.", "search": "The learned potential PET-MAD relaxed 40 starts, which were made by docking it at random sites. It then tried 16 changes to the lowest. Another learned potential relaxed 96 more starts. DFT relaxed 2 of the proposed structures.", "known_errors": ["Against 9 binding energies of H, O and small molecules on Ru, Rh and Ir, derived from measurements, the mean absolute error was 0.33 eV (29% of the mean size) in rev-vdW-DF2, 0.49 (43%) in r²SCAN+rVV10, 0.33 (29%) in optB88-vdW and 0.29 (25%) in RPBE. In rev-vdW-DF2, all of them were too strong. RPBE's error is mostly that of NH₃ and two alkanes, which it binds too weakly or not at all. In rev-vdW-DF2, 7 differences between them of over 0.2 eV (0.61 on average) were 25% off, and 100% had the right sign. So rev-vdW-DF2 missed our pass mark (0.2 eV and 25%, with differences under 50% off and 85% right in sign). Trends between faces are barely tested. No measured case had a halogen, a precursor or a large ligand, or was on Mo or a compound.", "A random 75 early fragments were searched again, about three times as hard and from another seed. In rev-vdW-DF2 that found a state over 0.1 eV lower (3% of a mean formation energy) in 6 of them, by at most 0.8 eV. The larger ones among them had had about 50 to 65 starts on PET-MAD, where later ones have 112."], "first_starts_that_became_something_else_on_PET-MAD": {"CHNH* + 2 H*": 1, "CNH* + 3 H*": 1}, "formation_energy_eV": {"reaction": "CH4(g) + NH3(g) → CH3NH* + 1.5 H2(g)", "rev-vdW-DF2": -0.46, "r²SCAN+rVV10": -0.45, "optB88-vdW": -0.48, "RPBE": 0.38, "range": "0.86 eV, 194% of their mean size (0.03 eV without RPBE)", "signs": "differ, but only by RPBE's"}, "in_rev-vdW-DF2": {"bonded": "N to 2 W", "bonds_to_the_slab_Å": {"N5–W(s)": [2.17, 2.19]}, "own_bonds_Å": {"C1–H2": 1.1, "C1–H3": 1.11, "C1–H4": 1.1, "C1–N5": 1.48, "N5–H6": 1.03}, "bader_charge_e": -0.51, "bader_charges_e": {"C1": 0.31, "H2": 0.02, "H3": -0.02, "H4": 0.02, "N5": -1.17, "H6": 0.35}, "work_function_eV": {"clean": 5.02, "with_it": 4.53}, "d_band_centre_of_the_bonded_atoms_when_clean_eV": 0.0, "largest_move_of_a_slab_atom_Å": 0.1, "wavenumbers_cm-1": "94 136 170 280 324 435 730 992 1022 1083 1310 1377 1397 1437 2842 2944 2987 3319", "structure_Å": "C1 0.00 0.00 2.84; H2 -0.91 -0.07 3.46; H3 0.00 1.01 2.39; H4 0.89 -0.09 3.49; N5 0.01 -1.03 1.79; H6 0.08 -1.94 2.25; W(s) -1.38 -1.02 0.09; W(s) 1.36 -1.06 0.08"}, "run_times": ["a search for a fragment's poses with the learned potential PET-MAD (70 atoms): 90 s on 16 vCPUs (AMD EPYC).", "relaxations with a learned potential, and not DFT (70 atoms): 12 s on one shared H100.", "rev-vdW-DF2 relaxation of a slab, 3 runs (64 to 70 atoms): 78 to 310 s each on 16 vCPUs (AMD EPYC, Intel Xeon).", "rev-vdW-DF2 single point on a slab, with a search for lower electronic states, 3 runs (64 to 70 atoms): 35 to 337 s each on 16 vCPUs (AMD EPYC).", "r²SCAN+rVV10 single point on a slab, with a search for lower electronic states, 2 runs (64 to 70 atoms): 196 to 268 s each on 16 vCPUs (Intel Xeon).", "optB88-vdW single point on a slab, with a search for lower electronic states, 2 runs (64 to 70 atoms): 47 to 75 s each on 16 vCPUs (AMD EPYC).", "RPBE single point on a slab, with a search for lower electronic states, 2 runs (64 to 70 atoms): 36 to 65 s each on 16 vCPUs (AMD EPYC, Intel Xeon).", "rev-vdW-DF2 force constants of an adsorbate by finite differences in the DFT code (70 atoms): 1,268 s on 16 vCPUs (Intel Xeon)."]}